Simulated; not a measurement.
{"formula": "TlHfS2Cl", "space_group": "P2_1/m", "property": "effective masses", "method": {"name": "r²SCAN+rVV10 without spin–orbit coupling or phonons, as the bare bands' conductivity masses, averaged over each edge's carriers at 300 K", "program": "The DFT code and BoltzTraP2 26.3.1", "known_error": "In our tests against HSE06 with spin–orbit coupling, r²SCAN's mean masses were 8% off for the electrons of 12 semiconductors and 13% off for the holes of nine, which were mostly too light."}, "notes": ["A carrier's mass is the harmonic mean over directions.", "The distance to the next band is the least at one k-point, among the states within 0.1 eV of the edge.", "Values are capped at 50 mₑ. A heavier mass is only rough, and the interpolation's noise can make it far too light.", "Coordinates of k are in the reciprocal axes of the conventional cell.", "The remaining notes are on the crystal's structure and ground state.", "The gap in r²SCAN+rVV10 is typically 20 to 30% too narrow, by our tests."], "caution": "Some of these results are doubtful; see the notes after them.", "values": {"electron_mass_mₑ": 0.92, "electron_masses_by_direction_mₑ": {"along b": 0.32, "at 3° from a": 6.5, "at 3° from the normal to the ab plane": "over 50"}, "electron_density_of_states_mass_mₑ": 2.7, "effective_density_of_conduction_states_at_300_K_per_cm3": 1.1e+20, "conduction_bottom_at": "zone-boundary point k = (0.5, 0, −0.5)", "distance_to_the_next_conduction_band_eV": 0.35, "hole_mass_mₑ": 0.97, "hole_masses_by_direction_mₑ": {"at 4° from a": 0.5, "along b": 1.0, "at 4° from the normal to the ab plane": 8.2}, "hole_density_of_states_mass_mₑ": 2.0, "effective_density_of_valence_states_at_300_K_per_cm3": 7e+19, "valence_top_at": "near k = (0.44, 0, −0.13)", "distance_to_the_next_valence_band_eV": 0.4}, "structure": {"cell": {"a": 8.332, "b": 3.678, "c": 8.804, "beta": 107.52}, "sites": [["Tl", "2e", 0.1956, 0.25, 0.2634], ["Hf", "2e", 0.683, 0.25, 0.1444], ["S", "2e", 0.127, 0.25, 0.8879], ["S", "2e", 0.5315, 0.25, 0.8425], ["Cl", "2e", 0.7894, 0.25, 0.4337]], "relaxed_in": "r²SCAN+rVV10", "starting_structure": "a calculated one from the Alexandria database"}, "ground_state": {"method": "r²SCAN+rVV10", "program": "dft", "energy_above_hull_meV_per_atom": 7, "magnetic_order": "none"}, "notes_on_the_results": {"notes": ["Electrons, whose edge lies at the zone-boundary point k = (0.5, 0, −0.5): 0.32 mₑ along b, 6.46 at 3° from a and 73 at 3° from the normal to the ab plane, with a harmonic mean of 0.92. Their density-of-states mass, with all bands and valleys, is 2.75 mₑ. At the edge's own wavevector, the next band lies 0.48 eV higher. Among the states within 0.1 eV of the edge, that vertical distance falls to about 0.35 eV.", "HSE06 puts the valence top at zone-boundary point k = (0.5, 0, 0), so the holes' masses may differ from these."]}, "run_times": {"this_property": ["r²SCAN+rVV10 single point with band energies, 6 runs (10 atoms, 36 k-points): from 8 s (bands at 175 k-points) to 17 s (bands at 320 k-points) on 16 vCPUs (Intel Xeon), summing to 69 s.", "r²SCAN+rVV10 single point with band energies (10 atoms, 36 k-points, bands at 1 k-point): 9 s on 4 vCPUs (Intel Xeon).", "BoltzTraP2, band interpolation and Boltzmann transport (10 atoms, 4 bands, 708 irreducible k-points): 22 s on 4 vCPUs (AMD EPYC).", "Together these used 20 vCPU-minutes."]}}